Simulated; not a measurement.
{"property": "capture of carriers at a defect's level", "host": "Hf₀.₅Zr₀.₅O₂ in hafnia's polar orthorhombic form, with Hf and Zr in alternate (001) planes", "formula": "HfZrO4", "space_group": "Pc", "defect": "Si on a site of Hf next to an interstitial O", "symbol": "Si_Hf–O_i", "level": "(0/-1)", "method": "Every value is calculated by DFT, and not measured, in our plane-wave PAW DFT code. Each is under its method's name: the screened hybrid HSE06; DD-r²SCAN, which is r²SCAN with a share of 1/ε∞ = 0.205 of unscreened exact exchange; the middle-range hybrid HISS; or plain r²SCAN, whose gap is too narrow. The cell has 144 sites, on r²SCAN's lattice, with one mean-value k-point and smooth cutoffs centred on 510 eV (HSE06 and HISS) and 540 eV (DD-r²SCAN and r²SCAN). Each charge's start came from a search of many sites, shapes and spins in r²SCAN and HSE06, on an earlier build. HSE06 relaxed those starts. To find two states that a downhill path joins, one charge's structure is then given the other charge and relaxed. Each method relaxed both states at those spins, and followed each along the line through the minima, with closed shells kept unpolarised. Lower electronic states were searched for at both minima's structures, and not at the other points. The points take a looser SCF tolerance than the default, which moved a test's energy by under 0.2 meV. Where the carrier leaves its orbital on the defect, the difference of the two curves is extended as a straight line. Levels have Kumagai and Oba's correction (Phys. Rev. B 89, 195205), and count from that method's own band edges. The ions beyond the cell are added, as a second vibration that a point charge displaces, to the relaxation energies, Huang–Rhys factors, light, barriers and cross-sections. Cross-sections follow Alkauskas, Yan and Van de Walle (Phys. Rev. B 90, 075202), on each method's anharmonic curves. All take HSE06's electron–phonon coupling with the bands within 26 meV of the edge, uncorrected for the cell's charge, and a point charge's Sommerfeld factor at HSE06's harmonic mean mass. That analysis is by our own code. There is no spin–orbit coupling, dispersion term, vibrational entropy or narrowing of the gap by vibrations.", "lab_check": {"result": "This kind missed most of the marks that were set before it was compared with measurements. Only its levels passed. The figures are HSE06's, mostly for Si, Ge and GaN, and no gate oxide or silicon nitride was checked.", "levels": "Passed in HSE06 and DD-r²SCAN, and missed in the other two. 55 of 57 were found, and missed by 0.13 eV on average (10% of the gap), and by up to 0.67. DD-r²SCAN's missed by 0.13, HISS's by 0.18 and r²SCAN's by 0.28. Differences within a host missed by 0.14 eV, which is 90% of their mean size, though those over 0.2 eV had the right sign in 93% of pairs. The only three in oxides (Ga₂O₃ and ZnO) were all about 0.4 eV too shallow (34 to 71% of their depth). HSE06's gaps of GaN and AlN are 8% too narrow, and the other hybrids' 5 to 16% too wide. Oxides' gaps may be further off.", "relaxation_energies": "Missed. 20 were too large by 0.17 eV on average (53% of the measured mean), as an offset and not a factor, and the other hybrids' were larger still. In GaN about 0.07 eV of that comes from how the measured ones are defined. Changes within a host were good to 28%, and those over 0.1 eV had the right sign in 96% of pairs. Ten phonon energies were 37% too low, largely as they leave out the ions beyond the cell.", "light": "Missed. All 16 energies were too low, by 0.45 eV on average (17%; DD-r²SCAN's missed by 12% and HISS's by 11%) and by up to 1.3 in ZnO, though changes over 0.2 eV within a host all had the right sign. Ten widths in GaN were within 11% on average, but their order was unreliable.", "cross_sections": "Missed badly. 30 of 44 got a value. The 16 that release under three times their relaxation energy were off by a median factor of 10, and by up to 10⁵. The other 14 were off by a median factor of about 6,000, and by up to 10¹⁰ or more, nearly all too low, as were all 7 at attractive centres.", "barriers": "Missed. The cross-sections' own had a value for only 11, which missed by 0.02 eV on average, or as much as their size. Of the 16 classical barriers on the curves, 8 were under 0.1 eV, and the rest were 0.12 to 2.3 eV. So a high barrier or a small cross-section here doesn't show that the real capture is slow."}, "known_error": "A random sample, of 69 levels of 25 defects, was repeated in HSE06 in a cell about twice as large, at one k-point. In gaps over 2 eV the levels moved by 0.3% of the gap on average, the relaxation energies by 1.5% of their mean and the barriers by 5% of theirs. In narrower gaps those were 1.3%, 7% and 27%, the last mostly in a few cases. Cross-sections typically moved under twofold, but at worst by over 10⁵ (in Ge). By the later, fuller set of those repeats, about one in nine distances between the minima, and one in seven Huang–Rhys factors, moved by 10% or more. Searching 26 crossings in all coordinates changed their barriers by about 20% of their mean, and lowered 5 by over 0.1 eV. In a small cell, VASP's HSE06 repeated 172 sums of the two relaxation energies to 0.3% of their mean in the wider gaps, and to 0.5% in the narrower. In one more it ended in another electronic state, and was 55% higher. A barrier that rests on an extended curve is rough. Searching 61 defects again, with three times the random moves, found a lower state at 7 of their 183 stable charges (4%).", "definitions": "Q is the mass-weighted distance along the straight line from the higher charge's minimum (x = 0) to the lower's (x = 1). A charge's relaxation energy is its energy at the other's structure above its own minimum. Its phonon energy is from the cell's curvature along Q about that minimum, and its Huang–Rhys factor counts the phonons in its relaxation. A barrier on the curves is the least classical energy at which the two states meet, with the carrier at its band's edge. Tunnelling or a crossing off the line can make a real activation energy far lower, and a repulsive centre's field adds to it. Marcus's is (released − λ)²/4λ, for the mean relaxation energy λ, where the two are within twofold. A capture is inverted if it releases more than the final charge's relaxation energy. Light's energies are vertical ones, between the level and that band's edge. They're given where they lie in the gap and both charges keep the carrier on the defect, and don't show that it glows. A width is at half height, for a Gaussian. It takes one vibration along the line for all those in the cell, and so is narrower than they would give wherever soft and stiff ones both take part. A cross-section is for direct capture by many phonons alone, into one final structure, and is the coefficient over √(3kT/m), with the density-of-states mass. It leaves out capture through excited or hydrogen-like states, other vibrations, Auger capture and light, so a real one can be far larger. The carrier is taken to be in its band, though many oxides trap holes by themselves. A host's atom between the sites, with an empty site beside it, has sometimes just swung aside by about 1 Å, with its bonds whole. A small v is a vacancy.", "notes_with_values_in_HSE06_unless_they_name_another_method": ["In this host HSE06 traps a hole with no defect, about 0.35 eV from its band's edge. So a defect binds one only by as much as its level is deeper than that.", "Some of these results are doubtful; see the notes after them."], "band_gap_eV": {"HSE06": 5.62, "DD-r²SCAN": 6.33, "HISS": 6.49, "r²SCAN": 4.47}, "level_above_valence_band_eV": {"HSE06": 5.54, "DD-r²SCAN": 5.94, "HISS": 6.25}, "distance_between_the_minima_u½Å": {"HSE06": 1.59, "DD-r²SCAN": 1.6, "HISS": 1.41}, "longest_move_of_an_atom_Å": {"HSE06": 0.18, "DD-r²SCAN": 0.18, "HISS": 0.15}, "part_of_each_relaxation_energy_from_ions_beyond_the_cell_eV": 0.29, "states": [{"charge": 0, "net_spin_μB": 0, "structure_in_HSE06": "One O lies between the sites, with 1 O at 1.40 Å, 1 Si at 1.73 Å and 1 Zr at 2.83 Å. One Si lies 0.49 Å from a 7-fold site of Hf, with 6 O at 1.73 to 1.89 Å. Those two atoms are 1.73 Å apart.", "relaxation_energy_eV": {"HSE06": 0.81, "DD-r²SCAN": 0.89, "HISS": 0.96}, "phonon_energy_meV": {"HSE06": 42, "DD-r²SCAN": 45, "HISS": 55}, "Huang_Rhys_factor": {"HSE06": 16.0, "DD-r²SCAN": 17.0, "HISS": 16.0}}, {"charge": -1, "net_spin_μB": 1, "structure_in_HSE06": "One O lies between the sites, with 1 O at 1.40 Å, 1 Si at 1.73 Å and 1 Zr at 2.84 Å. One Si lies 0.50 Å from a 7-fold site of Hf, with 6 O at 1.73 to 1.89 Å. Those two atoms are 1.73 Å apart.", "relaxation_is_a_rough_one_from_an_extended_curve_in": "HSE06, DD-r²SCAN and HISS", "relaxation_energy_eV": {"HSE06": 0.55, "DD-r²SCAN": 0.67, "HISS": 0.84}, "phonon_energy_meV": {"HSE06": 33, "DD-r²SCAN": 38, "HISS": 50}, "Huang_Rhys_factor": {"HSE06": 12.0, "DD-r²SCAN": 14.0, "HISS": 15.0}}], "electron_capture": {"reaction": "Si_Hf–O_i(0) + e⁻ → Si_Hf–O_i(-1)", "centre": "neutral", "energy_released_eV": {"HSE06": 0.08, "DD-r²SCAN": 0.39, "HISS": 0.25}, "barrier_rests_on_an_extended_curve_in": "HSE06, DD-r²SCAN and HISS", "barrier_on_the_curves_eV": {"DD-r²SCAN": 0.03}, "Marcus's_barrier_eV": {"HSE06": 0.13, "DD-r²SCAN": 0.05, "HISS": 0.12}, "absorbed_light_that_frees_the_carrier_eV": {"HSE06": 0.89, "DD-r²SCAN": 1.28, "HISS": 1.21}, "direct_multiphonon_cross_section_at_300_K_cm²": {"HSE06": 1.1e-15, "DD-r²SCAN": 1.7e-14, "HISS": 6.7e-16}, "its_range_among_the_hybrids_in_decades": 1.4, "in_HSE06": {"coupling_eV_per_u½Å": 0.079, "coupling_taken_at": "Si_Hf–O_i(-1)", "Sommerfeld_factor_at_300_K": 1.0, "coefficient_at_300_K_cm³_per_s": 9.4e-09, "cross_section_cm²": {"150 K": 5.3e-16, "450 K": 1.8e-15}, "its_activation_energy_near_300_K_eV": 0.04}}, "hole_capture": {"reaction": "Si_Hf–O_i(-1) + h⁺ → Si_Hf–O_i(0)", "centre": "attractive", "energy_released_eV": {"HSE06": 5.54, "DD-r²SCAN": 5.94, "HISS": 6.25}, "barrier_on_the_curves_eV": {"HSE06": "over 2.5", "DD-r²SCAN": "over 2.5", "HISS": "over 2.5"}, "Marcus's_barrier_eV": {"HSE06": "over 2.5", "DD-r²SCAN": "over 2.5", "HISS": "over 2.5"}, "emitted_light_eV": {"HSE06": 4.73, "DD-r²SCAN": 5.05, "HISS": 5.28}, "its_width_at_0_K_eV": {"HSE06": 0.53, "DD-r²SCAN": 0.55, "HISS": 0.58}, "doubts_on_the_cross_section": "In HSE06 the capture releases over three times its relaxation energy, where one vibration gives far too little, and other routes usually take over. An attractive centre often captures much faster through its hydrogen-like states.", "direct_multiphonon_cross_section_at_300_K_cm²": {"HSE06": "under 1e-24", "DD-r²SCAN": "under 1e-24", "HISS": "under 1e-24"}, "in_HSE06": {"coupling_eV_per_u½Å": 0.0072, "coupling_taken_at": "Si_Hf–O_i(-1)", "Sommerfeld_factor_at_300_K": 9.0}}, "agreement_between_methods": {"the_level_lies": {"in the gap's upper half": "HSE06, DD-r²SCAN and HISS"}, "the_lower_barrier_on_the_curves_is": {"the electron's": "HSE06, DD-r²SCAN and HISS"}, "the_electron's_capture_is": {"not inverted": "HSE06, DD-r²SCAN and HISS"}, "the_hole's_capture_is": {"inverted": "HSE06, DD-r²SCAN and HISS"}, "range_of_λ_among_the_hybrids_as_percent_of_its_mean": 28}, "atoms_in_HSE06": {"orbital_that_takes_the_carrier": "By Löwdin's projections at x = 0.5 and one k-point, which can make like atoms differ, it has 37% on Zr3 (mostly d), 8% on Zr2 (mostly d) and 7% on Zr1 (mostly d), and 82% on the half of the atoms that is furthest from the defect.", "bonds_and_near_distances_that_change_most_Å_from_0_to_-1": ["Zr4–O12 2.323 → 2.176", "O12–Zr3 2.118 → 2.201", "O10–Zr3 2.137 → 2.214", "Zr3–O13 2.023 → 2.090", "Zr2–O13 2.181 → 2.114", "O11–Zr3 2.108 → 2.170"], "columns": "atom | place at x = 0, in Å from the defect's middle | move to x = 1, in Å | moments at x = 0 and 1, in μB | Bader charges likewise", "nearest_atoms": ["O1 | -0.60 -0.38 -0.49 | 0.00 0.00 0.01 | 0.00 0.00 | -0.82 -0.82", "Si1 | 0.60 0.38 0.49 | 0.00 0.00 0.00 | 0.00 0.00 | 3.29 3.29", "O2 | -0.56 -1.79 -0.43 | 0.00 0.00 0.01 | 0.00 0.00 | -0.74 -0.74", "O3 | 0.72 -0.70 1.90 | 0.00 0.00 0.00 | 0.00 0.00 | -1.49 -1.49", "O4 | 1.63 1.47 1.47 | 0.01 0.00 0.00 | 0.00 0.00 | -1.48 -1.49", "O5 | 1.12 1.52 -0.87 | 0.00 0.00 0.00 | 0.00 0.00 | -1.48 -1.49", "O6 | -0.79 1.35 1.24 | 0.01 0.01 -0.01 | 0.00 0.00 | -1.46 -1.47", "O7 | 1.93 -0.68 -0.33 | 0.00 0.00 0.00 | 0.00 0.00 | -1.46 -1.46", "O8 | -1.68 1.62 -1.29 | 0.00 -0.01 0.00 | 0.00 0.00 | -1.29 -1.30", "O9 | -3.28 -0.86 -0.53 | -0.01 0.00 -0.01 | 0.00 0.00 | -1.38 -1.38", "O10 | -5.92 3.58 4.58 | -0.02 0.02 0.02 | 0.00 0.01 | -1.38 -1.38", "O11 | -4.00 1.56 4.03 | 0.05 -0.01 0.01 | 0.00 0.01 | -1.39 -1.40", "Zr1 | -8.01 5.26 2.75 | 0.00 0.00 0.00 | 0.00 0.04 | 2.74 2.71", "O12 | -6.36 1.24 1.49 | -0.11 -0.14 0.01 | 0.00 0.03 | -1.39 -1.42", "Zr2 | -2.73 5.25 2.77 | -0.02 0.00 -0.01 | 0.00 0.04 | 2.74 2.71", "Zr3 | -5.35 2.58 2.78 | -0.02 -0.03 -0.04 | 0.00 0.48 | 2.74 2.40", "O13 | -4.48 4.22 1.98 | 0.02 0.06 0.02 | 0.00 0.01 | -1.37 -1.39", "O14 | -5.95 3.61 -0.53 | -0.03 0.06 -0.08 | 0.00 0.02 | -1.38 -1.39", "O15 | -7.13 -1.45 2.01 | -0.03 -0.05 0.04 | 0.00 0.00 | -1.37 -1.37", "Hf1 | -7.67 2.58 0.23 | 0.04 0.00 0.03 | 0.00 0.07 | 2.78 2.75", "Zr4 | -8.00 0.21 2.78 | -0.01 0.01 -0.01 | 0.00 0.02 | 2.74 2.73"]}, "curves_in_HSE06": {"columns": "x | Q in u½Å | the cell's energy in eV above its own minimum, of Si_Hf–O_i(0) | of Si_Hf–O_i(-1). Brackets mark a point that the curve leaves out, as one charge's electrons are changing their state there or before it, and a dash one that wasn't obtained.", "points": ["-2.19 | -3.49 | 2.606 | (2.626)", "-1.62 | -2.57 | 1.404 | (1.459)", "-1.07 | -1.69 | 0.603 | (0.685)", "-0.52 | -0.82 | 0.141 | (0.242)", "0.00 | 0.00 | 0.000 | (0.094)", "0.25 | 0.40 | 0.033 | (0.083)", "0.50 | 0.79 | 0.130 | 0.055", "0.75 | 1.19 | 0.293 | 0.017", "1.00 | 1.59 | 0.521 | 0.000", "1.74 | 2.76 | 1.584 | 0.221", "2.19 | 3.49 | 2.531 | 0.619", "2.75 | 4.36 | 3.995 | 1.413", "3.31 | 5.26 | 5.868 | 2.614"]}, "host_crystal": {"primitive_cell_Å": ["0.0000 5.0511 0.0000", "-0.0077 0.0000 5.0781", "5.2654 0.0000 -0.0080"], "supercell_matrix": [[-2, 1, -1], [1, -2, -1], [-1, -2, 1]], "nearest_image_Å": 12.5, "means_over_directions_in_r²SCAN": {"optical_permittivity": 4.88, "static_permittivity": 23.6, "mean_longitudinal_optical_phonon_meV": 83}, "masses_of_one_band_and_valley_in_HSE06": {"electron": {"density_of_states": 1.8, "harmonic_mean": 1.8}, "hole": {"density_of_states": 2.5, "harmonic_mean": 1.7}}}, "notes_on_the_results": {"notes_with_values_in_HSE06_unless_they_name_another_method": ["This Si_Hf–O_i(-1) lies 2.58 eV above the lowest that was found at that charge, and so is metastable. The level between the two charges' lowest states is at 2.95 eV from the valence band's edge.", "Si_Hf–O_i(-1) is never the lowest charge (a negative U), by at least 0.65 eV: 0 and -2 are equal at 2.30 eV from the valence band's edge.", "In r²SCAN a carrier spread over the cell on relaxing, so there are no values.", "With no defect, this host traps electrons in HSE06, and this level is little deeper than that, if at all. "]}, "run_times": ["HSE06 relaxation and search for lower electronic states in our DFT code, 4 runs (145 atoms): 28 to 86 s each on one H100.", "HSE06 in our DFT code: both charges' relaxations, the points of both curves, and the searches for lower electronic states (145 atoms): 217 s on one H100.", "HSE06 relaxation of the perfect supercell, and band edges in the primitive cell, in our DFT code (144 atoms): 24 s on one H200.", "HSE06 electron–phonon couplings with the band edges in our DFT code (145 atoms): 142 s on one H100.", "DD-r²SCAN in our DFT code: both charges' relaxations, the points of both curves, and the searches for lower electronic states (145 atoms): 265 s on one H100.", "DD-r²SCAN relaxation of the perfect supercell, and band edges in the primitive cell, in our DFT code (144 atoms): 24 s on one H200.", "HISS in our DFT code: both charges' relaxations, the points of both curves, and the searches for lower electronic states (145 atoms): 323 s on one H100.", "HISS relaxation of the perfect supercell, and band edges in the primitive cell, in our DFT code (144 atoms): 34 s on one H200.", "r²SCAN in our DFT code: both charges' relaxations, the points of both curves, and the searches for lower electronic states (145 atoms): 747 s on 32 vCPUs (Intel Xeon 6975P-C).", "r²SCAN relaxation of the perfect supercell, and band edges in the primitive cell, in our DFT code (144 atoms): 17 s on 32 vCPUs (AMD EPYC)."]}